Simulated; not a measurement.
{"fragment": "N2H4", "formula": "H4N2", "covered_by": "(MeCp)*, 3 in the cell, or 1.7 a nm²", "abbreviations": {"MeCp": "methylcyclopentadienyl, C6H7"}, "face": "Rh(211)", "about": "Part of a network of reactions for the thermal atomic layer deposition of Rh on itself. The slab was cut from the crystal at rev-vdW-DF2's lattice (a = 3.811 Å), and is 8.4 Å thick, with its lowest 50% of atoms held. It has (111) terraces three atoms wide, between (100) steps. In rev-vdW-DF2's tests of this slab with Cl, CO and an adatom, a finer k-mesh than the energies' moved an energy of adsorption by up to 0.02 eV (1.3%), a wider cell (where the site was the same) by 0.006 eV (0.4%), and more held layers by 0.03 eV (1.7%), where the percentages are of those energies' mean size. The clean slab has no moment in rev-vdW-DF2, but r²SCAN+rVV10 has a magnetic state that is 2 meV an atom lower, which isn't used.", "method": "Plane-wave PAW DFT in our DFT code. rev-vdW-DF2 made the structures and vibrations, from starts that learned potentials proposed, and r²SCAN+rVV10, optB88-vdW and RPBE are single points on those structures. optB88-vdW is close kin to rev-vdW-DF2, so their agreement shows little. RPBE has no dispersion, so it binds large fragments too weakly, to the slab and to each other. A star marks what is adsorbed. Energies are electronic, with no zero-point energy unless they say so. PET-MAD ran with D3 dispersion. The slab is Rh120, with its lowest 60 atoms held, in a cell of 1.78 nm² by 25 Å, with a dipole correction. Its k-mesh is 2×2 shifted for structures and 2×2 shifted for energies, which are extrapolated from a Gaussian smearing of 0.2 eV. Each energy had a search for lower electronic states. rev-vdW-DF2's also tested for a magnet, and the other methods have spin only where it found one. In a bond or a structure the slab's atoms are marked (s) and the layer's (l), and z is from the slab's highest atom under the layer alone. Atoms count as bonded within 1.22 times the sum of their covalent radii plus 0.1 Å, and hollows of different stacking aren't told apart. Wavenumbers are with the slab held still, so by the reduced mass the stretch of a bond to one of its atoms is too low, by up to about half where that atom is much the lighter. The layer is held still too, so the stretch of a heavy atom's bond to one of its light atoms can be several times too low. The layer's copies are spectators, and whatever the equation names is added to them. Every structure has that same count, which stay whole on the slab but are arranged anew, and its energy is taken against the layer alone, as its own search arranged it, which needn't be the lowest way. What is added can squeeze the spectators into the rest of a small cell, which can cost more than on a wide face at this coverage. Only a metal atom that is added, bare or in a complex, may bond to spectators, and not if one of its ligands is their like. Any other bond to one counts as another species, and so as another step. Whether such a layer would form, or last at a process's temperature, isn't tested here.", "the_layer_alone_in_rev-vdW-DF2": {"copies_by_their_bonds": {"C to 1 Rh (×5)": 3}}, "known_errors": ["Against 9 binding energies of H, O and small molecules on Ru, Rh and Ir, derived from measurements, the mean absolute error was 0.33 eV (29% of the mean size) in rev-vdW-DF2, 0.49 (43%) in r²SCAN+rVV10, 0.33 (29%) in optB88-vdW and 0.29 (25%) in RPBE. In rev-vdW-DF2, all of them were too strong. RPBE's error is mostly that of NH₃ and two alkanes, which it binds too weakly or not at all. In rev-vdW-DF2, 7 differences between them of over 0.2 eV (0.61 on average) were 25% off, and 100% had the right sign. So rev-vdW-DF2 missed our pass mark (0.2 eV and 25%, with differences under 50% off and 85% right in sign). Trends between faces are barely tested. No measured case had a halogen, a precursor or a large ligand, or was on Mo or a compound.", "That check is of clean faces. Among spectators only two values were checked, water's binding among O on Ru and CO's barrier to burning among O on Rh (with 0.44 of a layer, against the measured 0.5), and the mean absolute error was 0.18 eV (20% of the mean size) in rev-vdW-DF2, 0.33 (37%) in r²SCAN+rVV10, 0.18 (21%) in optB88-vdW and 0.27 (30%) in RPBE. These are too few for a pass.", "A lower arrangement may exist. A fragment that is no step's reactant has seldom had such a start.", "Of 161 random states and tops on covered faces, a search twice as long from another seed found one lower by over 0.1 eV for 29 (18%), by 1.12 eV at most, and only a higher one for 25. It found one for 1 of the 2 that had none.", "In 14 random cases with no spin in the narrower cells, VASP's r²SCAN+rVV10 gave the saddles' heights over their two ends within 0.008 eV of this program's on average (1.0% of their mean size), and 0.04 eV at worst."], "search": "The learned potential PET-MAD relaxed 66 starts, and then 32 changes to the lowest. Another learned potential relaxed the lowest again. DFT relaxed 5 of the proposed structures. The given state is from one that was taken from the path of a step.", "reaction": "N2H4(g) → N2H4*", "its_energy_eV": {"covered": {"rev-vdW-DF2": -1.52, "r²SCAN+rVV10": -1.67, "optB88-vdW": -1.5, "RPBE": -0.75, "range": "0.92 eV, 68% of their mean size (0.17 eV without RPBE)", "signs": "agree"}, "clean": {"rev-vdW-DF2": -1.78, "r²SCAN+rVV10": -1.97, "optB88-vdW": -1.76, "RPBE": -0.93}}, "rise_from_the_clean_face_eV": {"rev-vdW-DF2": 0.27, "r²SCAN+rVV10": 0.3, "optB88-vdW": 0.25, "RPBE": 0.18, "range": "0.12 eV, 48% of their mean size (0.05 eV without RPBE)", "signs": "agree"}, "in_rev-vdW-DF2": {"bonded": "N to 1 Rh (×2)", "bonded_on_the_clean_face": "N to 1 Rh (×2)", "bonds_to_the_slab_Å": {"N1–Rh(s)": [2.15], "N4–Rh(s)": [2.17]}, "own_bonds_Å": {"N1–H2": 1.02, "N1–H3": 1.03, "N1–N4": 1.46, "N4–H5": 1.03, "N4–H6": 1.04}, "bader_charge_e": 0.2, "bader_charges_e": {"N1": -0.66, "H2": 0.39, "H3": 0.38, "N4": -0.68, "H5": 0.36, "H6": 0.4}, "work_function_eV": {"the_layer_alone": 4.05, "with_it": 3.51}, "wavenumbers_cm-1": "58 157 163 293 352 498 572 867 1022 1048 1157 1318 1540 1560 3076 3286 3303 3415", "to_the_nearest_spectators_Å": ["H3–H(l) 2.39", "H5–H(l) 3.05", "H5–H(l) 3.74"], "structure_Å": "N1 0.00 0.00 1.87; H2 -0.77 -0.13 2.53; H3 0.87 -0.41 2.25; N4 0.15 1.43 1.62; H5 0.16 1.97 2.50; H6 1.05 1.56 1.11; Rh(s) -0.63 -0.78 -0.04; Rh(s) -1.18 1.89 -0.03; H(l) 3.05 -1.28 1.84; H(l) -0.96 4.81 2.62; H(l) 1.37 5.40 1.61"}, "notes": ["Some of the clean face's values are from a cell of another width."], "run_times": ["a search for a fragment's layers with the learned potential PET-MAD (250 atoms): 10,582 s on 16 vCPUs (AMD EPYC).", "anneals by molecular dynamics, and relaxations with a learned potential, and not DFT (159 atoms): 96 s on one shared H100.", "relaxations with a learned potential, and not DFT, 2 runs (159 to 165 atoms): 2 s each on one shared H100.", "rev-vdW-DF2 relaxation of a slab in our DFT code, 9 runs (159 to 165 atoms): 200 to 1,630 s each on 16 vCPUs (AMD EPYC, Intel Xeon).", "rev-vdW-DF2 single point on a slab in our DFT code, with a search for lower electronic states, 4 runs (159 to 165 atoms): 113 to 1,054 s each on 16 vCPUs (AMD EPYC, Intel Xeon).", "a search for a fragment's poses with the learned potential PET-MAD (126 atoms): 381 s on 16 vCPUs (AMD EPYC).", "a search for a fragment's poses among spectators with the learned potential PET-MAD (165 atoms): 821 s on 16 vCPUs (AMD EPYC).", "r²SCAN+rVV10 single point on a slab in our DFT code, with a search for lower electronic states, 2 runs (159 to 165 atoms): 298 to 660 s each on 16 vCPUs (AMD EPYC, Intel Xeon).", "optB88-vdW single point on a slab in our DFT code, with a search for lower electronic states, 2 runs (159 to 165 atoms): 123 to 225 s each on 16 vCPUs (AMD EPYC, Intel Xeon).", "RPBE single point on a slab in our DFT code, with a search for lower electronic states, 2 runs (159 to 165 atoms): 156 to 214 s each on 16 vCPUs (Intel Xeon).", "rev-vdW-DF2 force constants of an adsorbate by finite differences in our DFT code (165 atoms): 1,902 s on 16 vCPUs (AMD EPYC)."]}